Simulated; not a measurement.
{"formula": "LaAlO3", "space_group": "Imma", "property": "band gap", "method": {"name": "HSE06, without phonons or spin–orbit coupling, but for the values that name the coupling", "program": "dft"}, "notes": ["Coordinates of k are in the reciprocal axes of the conventional cell."], "structure": {"cell": {"a": 5.36, "b": 7.572, "c": 5.374}, "sites": [["La", "4e", 0, 0.25, 0.4993], ["Al", "4a", 0, 0, 0], ["O", "4e", 0, 0.25, 0.9641], ["O", "8g", 0.25, 0.0183, 0.25]], "relaxed_in": "r²SCAN", "starting_structure": "a calculated one from the Materials Project"}, "values": {"band_gap_eV": 5.13, "gap_type": "indirect", "valence_top_at": "zone-boundary point k = (0.5, 0, 0.5)", "conduction_bottom_at": "Γ", "least_direct_gap_eV": 5.2, "least_direct_gap_at": "Γ", "band_gap_with_spin_orbit_eV": 5.13}, "measured": ["The measured band gap is 5.6 eV, an indirect gap, at room temperature, from Tauc plots, on a single crystal, for the crystal whose published structure has space group R-3c (Nepomniashchaia et al., Optical Materials Express, 2022).", "A measured gap includes the effects of vibrations and of spin–orbit coupling, which usually narrow it, and an optical one is lower again by the exciton's binding. Where the gap is indirect, a value that isn't said to be direct or indirect may be the lowest direct gap.", "Measured on LaAlO3 (R-3c): band gap 5.6 eV (single crystal, optical measurement).", "Measured on LaAlO3 (perovskite): band gap 5.6 eV (d-state bandgap).", "Measured on LaAlO3 (amorphous): band gap 5.6 eV.", "Measured on LaAlO3 (perovskite, R-3c): band gap 5.6 eV."], "ground_state": {"method": "r²SCAN", "program": "dft", "energy_above_hull_meV_per_atom": 0, "band_gap_eV": 4.23, "magnetic_order": "none"}, "notes_on_the_results": {"notes": ["Spin–orbit coupling doesn't change the gap in r²SCAN on this structure, and so is taken not to change HSE06's."], "on_the_method": {"known_error": "In our tests on crystals other than halides to which it gave 4 to 6 eV, HSE06 missed 14 measured band gaps by 0.4 eV on average, nearly always too narrow, and 28 edges of absorption by as much, either way."}}, "run_times": {"this_property": ["HSE06 single point with band energies, 2 runs (10 atoms, 48 k-points): 7 s (bands at 4 k-points) and 7 s (bands at 1 k-point) on 16 vCPUs (AMD EPYC).", "r²SCAN+SOC single point with band energies (10 atoms, 72 k-points, with a search for the band edges over many further k-points): 8 s on 16 vCPUs (AMD EPYC).", "Together these used 5.9 vCPU-minutes.", "Of these, the runs added for a study of the band edges with spin–orbit coupling (methods run: r²SCAN+SOC) used 2.1 vCPU-minutes.", "A calculation may also rest on runs that weren't added for it."]}}